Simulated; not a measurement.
{"fragment": "Si(CH3)3", "formula": "SiC3H9", "face": "θ-CuAl₂(001)", "about": "Part of a network of reactions for the thermal atomic layer deposition of CuAl2 on itself. The slab was cut from the crystal at rev-vdW-DF2's lattice (a = 6.044, c = 4.870 Å), and is 7.1 Å thick, with its lowest 55% of atoms held and Al outermost. In rev-vdW-DF2 it had the lowest surface energy of 29 endings of 9 low-index faces that aren't polar, each in its smallest cell, at chemical potentials midway between those of the film's equilibria with its two neighbouring solids. In rev-vdW-DF2's tests of this slab with Cl, CO and an adatom, a finer k-mesh than the energies' moved an energy of adsorption by up to 0.07 eV (5.8%), a wider cell (where the site was the same) by 0.02 eV (1.8%), and more held layers by 0.10 eV (8.0%), where the percentages are of those energies' mean size. The film is taken to be this form of the crystal, though it may grow in another, or be amorphous.", "method": "Plane-wave PAW DFT. rev-vdW-DF2 made the structures and vibrations, from starts that learned potentials proposed, and r²SCAN+rVV10, optB88-vdW and RPBE are single points on those structures. optB88-vdW is close kin to rev-vdW-DF2, so their agreement shows little, and RPBE has no dispersion, so it binds large fragments too weakly. A star marks what is adsorbed. Each fragment is alone in its cell on a clean face, where a film that grows is crowded and rough. Energies are electronic, with no zero-point energy unless they say so. The slab is Al64Cu24, with its lowest 48 atoms held, in a cell of 1.46 nm² by 25 Å, with a dipole correction. Its k-mesh is 3×3 for structures and 3×3 for energies, which are extrapolated from a Gaussian smearing of 0.2 eV. Each energy had a search for lower electronic states. rev-vdW-DF2's also tested for a magnet, and the other methods have spin only where it found one. Free molecules and solids were relaxed in rev-vdW-DF2 too, in cells and meshes of their own, and each method has one cutoff for them and the slab. Atoms count as bonded within 1.22 times the sum of their covalent radii plus 0.1 Å, and hollows of different stacking aren't told apart. Wavenumbers are with the slab held still, so by the reduced mass the stretch of a bond to one of its atoms is too low, by up to about half where that atom is much the lighter.", "search": "The learned potential PET-MAD relaxed 112 starts, which were made by docking it at random sites. It then tried 64 changes to the lowest. Another learned potential relaxed 144 more starts. DFT relaxed 5 of the proposed structures.", "known_errors": ["Against 9 binding energies of H, O and small molecules on Ru, Rh and Ir, derived from measurements, the mean absolute error was 0.33 eV (29% of the mean size) in rev-vdW-DF2, 0.49 (43%) in r²SCAN+rVV10, 0.33 (29%) in optB88-vdW and 0.29 (25%) in RPBE. In rev-vdW-DF2, all of them were too strong. RPBE's error is mostly that of NH₃ and two alkanes, which it binds too weakly or not at all. In rev-vdW-DF2, 7 differences between them of over 0.2 eV (0.61 on average) were 25% off, and 100% had the right sign. So rev-vdW-DF2 missed our pass mark (0.2 eV and 25%, with differences under 50% off and 85% right in sign). Trends between faces are barely tested. No measured case had a halogen, a precursor or a large ligand, or was on Mo or a compound.", "A random 75 early fragments were searched again, about three times as hard and from another seed. In rev-vdW-DF2 that found a state over 0.1 eV lower (3% of a mean formation energy) in 6 of them, by at most 0.8 eV. The larger ones among them had had about 50 to 65 starts on PET-MAD, where later ones have 112."], "formation_energy_eV": {"reaction": "3 CH4(g) + SiH4(g) → Si(CH3)3* + 3.5 H2(g)", "rev-vdW-DF2": 0.27, "r²SCAN+rVV10": 0.4, "optB88-vdW": 0.19, "RPBE": 1.14, "range": "0.95 eV, 190% of their mean size (0.21 eV without RPBE)", "signs": "agree"}, "in_rev-vdW-DF2": {"bonded": "Si to 1 Al", "bonds_to_the_slab_Å": {"Si5–Al(s)": [2.49]}, "own_bonds_Å": {"C1–Si5": 1.9, "Si5–C6": 1.9, "Si5–C10": 1.9}, "bader_charge_e": -0.51, "bader_charges_e": {"C1": -0.68, "Si5": 1.59, "C6": -0.69, "C10": -0.69}, "work_function_eV": {"clean": 4.06, "with_it": 4.05}, "largest_move_of_a_slab_atom_Å": 0.51, "wavenumbers_cm-1": "7i 32 38 129 129 138 164 173 181 197 204 278 591 659 664 666 711 715 816 823 825 1220 1222 1233 1394 1395 1396 1405 1407 1412 2916 2917 2920 2986 2987 2993 2996 2997 3000", "structure_Å": "C1 0.00 0.00 3.68; H2 -0.14 -1.06 3.40; H3 1.02 0.29 3.38; H4 -0.07 0.08 4.78; Si5 -1.30 1.10 2.85; C6 -3.00 0.54 3.46; H7 -3.04 0.56 4.56; H8 -3.23 -0.49 3.13; H9 -3.81 1.20 3.09; C10 -1.01 2.88 3.45; H11 -1.79 3.56 3.09; H12 -0.03 3.27 3.11; H13 -1.01 2.91 4.56; Al(s) -1.06 0.86 0.38"}, "run_times": ["a search for a fragment's poses with the learned potential PET-MAD (101 atoms): 526 s on 16 vCPUs (AMD EPYC).", "relaxations with a learned potential, and not DFT (101 atoms): 12 s on one shared H100.", "rev-vdW-DF2 relaxation of a slab, 6 runs (88 to 101 atoms): 45 to 1,464 s each on 16 vCPUs (AMD EPYC, Intel Xeon).", "rev-vdW-DF2 single point on a slab, with a search for lower electronic states, 3 runs (88 to 101 atoms): 29 to 337 s each on 16 vCPUs (AMD EPYC).", "r²SCAN+rVV10 single point on a slab, with a search for lower electronic states, 2 runs (88 to 101 atoms): 112 to 213 s each on 16 vCPUs (AMD EPYC).", "optB88-vdW single point on a slab, with a search for lower electronic states, 2 runs (88 to 101 atoms): 32 to 80 s each on 16 vCPUs (AMD EPYC).", "RPBE single point on a slab, with a search for lower electronic states, 2 runs (88 to 101 atoms): 34 to 60 s each on 16 vCPUs (AMD EPYC).", "rev-vdW-DF2 force constants of an adsorbate by finite differences in the DFT code, 3 runs (101 atoms): 731 to 1,268 s each on 16 vCPUs (AMD EPYC)."]}